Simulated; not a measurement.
{"formula": "Sr3AlV2O9", "space_group": "P-3m1", "property": "magnetic ground state among collinear orders", "method": {"name": "r²SCAN+U (U = 1 eV on V)", "program": "dft", "known_error": "On oxides and halides with a U in our tests, it told rightly whether a magnet has a net moment or is an antiferromagnet in 158 of 184, missed measured ordered moments by 0.3 μB on average, and gave an order to 10 of 11 that really have none. Its competing phases and elements may have used any of our builds. Put on one zero, their energies agreed within 0.13 meV per atom in nine of ten, but about one magnetic run in fifty ended in another state."}, "notes": ["The moments are spins alone, and a site's is that within a sphere whose radius is about 0.4 of its atom's shortest bond.", "A label such as O1 counts that element's sites, in the structure's order.", "The polarisation is averaged over about 0.1 eV.", "A U can give moments to a compound with one d electron that really has none, as it does the metal SrVO₃, and VO₂, whose ions really pair."], "caution": "Some of these results are doubtful; see the notes after them.", "values": {"magnetic_order": "ferromagnetic", "kind_of_order_is_decided_in_this_method": false, "net_moment_μB_per_formula_unit": 1.0, "magnetisation_T": 0.07, "site_moments_μB": {"V": 0.48, "O1": -0.05}, "spin_polarisation_at_fermi_level_percent": 100, "whole_band_gap_of_the_insulating_spin_eV": 2.09, "list_of_orders": [{"order": "parallel spins", "energy_meV_per_magnetic_atom": 0}, {"order": "spins opposed in 1/6 of the V–V pairs at 3.87 Å and 1/3 at 5.31 Å", "energy_meV_per_magnetic_atom": 9.9}, {"order": "spins opposed in none of the V–V pairs at 3.87 Å and all at 5.31 Å", "energy_meV_per_magnetic_atom": 16.9}, {"order": "spins opposed in 1/3 of the V–V pairs at 3.87 Å and 1/3 at 5.31 Å", "energy_meV_per_magnetic_atom": 29}, {"order": "spins opposed in all of the V–V pairs at 3.87 Å and none at 5.31 Å", "energy_meV_per_magnetic_atom": 70}]}, "structure": {"cell": {"a": 5.385, "c": 6.611}, "sites": [["Sr", "1a", 0, 0, 0], ["Sr", "2d", "1/3", "2/3", 0.3324], ["Al", "1b", 0, 0, 0.5], ["V", "2d", "1/3", "2/3", 0.8253], ["O", "3e", 0.5, 0, 0], ["O", "6i", 0.1671, 0.8329, 0.6671]], "relaxed_in": "r²SCAN+U (U = 1 eV on V)", "starting_structure": "a calculated one from the Alexandria database"}, "ground_state": {"method": "r²SCAN+U", "program": "dft", "energy_above_hull_meV_per_atom": 56}, "notes_on_the_results": {"notes": ["By their coarse meshes of k-points, the list's energies can be several meV off.", "The magnetic order is undecided, since the lowest states are too close to rank with confidence. One of them has opposed spins and no net moment, and the values are for another. The pairs that O bridges at over 140° are V–O–V at 3.87 Å (180°).", "This is the lowest state found from ten collinear starts. The list's distances and energies, per V, are from rougher runs with fewer k-points, on the structure relaxed from parallel spins. With the two compared states relaxed and with the full k-points, the best other state lies 3.5 meV per V higher. The best other state turns over less often than the simplest orders do, as with two layers up and two down, or unevenly, as with one spin in four. Against parallel spins, the lowest of the simplest lies at +16.9 meV per V in the rougher runs. The list leaves out further states, from +30 up.", "The V ions lie on a symmetry axis and, by a rough count from the net moment, may have their d level partly filled, and no run started from a Jahn–Teller distortion that alternates from ion to ion. So r²SCAN+U could have missed a gap that needs such a distortion, or an order of the orbitals or charges.", "The electrons with a U may settle in several states, and this is the lowest that a search found in this cell.", "The ground state's Fermi level lies about 0.5 eV above a gap of about 1.0 eV, with 1 electron between them for every 15 atoms. It is a half-metal, with its gap in the minority spin.", "The crystal comes out as a metal with its U, which suits insulators: a U favours moments, and an order of charges or orbitals that would open a gap can be missed."]}}